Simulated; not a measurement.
{"formula": "TmMn2", "space_group": "P6_3/mmc", "property": "magnetic ground state among collinear orders", "method": {"name": "r²SCAN", "program": "our DFT code", "known_error": "On metals of V to Ni other than oxides and halides in our tests, it told rightly whether a magnet has a net moment or is an antiferromagnet in 82 of 96, made strong magnets' net moments 14% too large on average, and gave moments to 13 of 22 that have no magnetic order. Its competing phases and elements may have used any of our builds. Put on one zero, their energies agreed within 0.13 meV per atom in nine of ten, but about one magnetic run in fifty ended in another state."}, "notes": ["The moments are spins alone, and a site's is that within a sphere whose radius is about 0.4 of its atom's shortest bond.", "A label such as Mn1 counts that element's sites, in the structure's order.", "A real form can lie above another if it is made at high pressure or temperature. DFT can also misrank two forms, as r²SCAN puts rutile above anatase, and hcp Co above bcc.", "Tm is calculated as trivalent, with its 4f electrons held in the core, so their moment and levels are left out. Its PAW file is pslibrary's, regenerated with an added f projector that was set by agreement with VASP.", "Plain r²SCAN's moments in the antiferromagnetic metals that we tested were about right where the measured ones are large, but 1 to 2 μB too high where those are about 2 μB or less. Plain r²SCAN also gives moments, small or large, to many metals that have no magnetic order.", "r²SCAN's large moments on Mn made several metals' volumes over 5% too large in our tests."], "caution": "Some of these results are doubtful; see the notes after them.", "values": {"magnetic_order_without_4f_moments": "antiferromagnetic", "kind_of_order_is_decided_in_this_method": true, "net_moment_without_4f_moments_μB_per_formula_unit": 0.0, "site_moments_without_4f_moments_μB": {"Mn1": [3.77, -3.77], "Mn2": [3.81, -3.81, 3.77, -3.77]}, "list_of_orders": [{"order": "the ground state's order (spins opposed in 2/3 of the Mn2–Mn2 pairs at 2.70 Å, 2/3 of the Mn1–Mn2 pairs at 2.75 Å, 1/3 of the Mn2–Mn2 pairs at 4.66 Å and 1/3 of the Mn1–Mn2 pairs at 4.76 Å)", "energy_meV_per_magnetic_atom": -232}, {"order": "spins opposed in 2/3 of the Mn2–Mn2 pairs at 2.70 Å, all of the Mn1–Mn2 pairs at 2.75 Å, none of the Mn2–Mn2 pairs at 4.66 Å and 1/3 of the Mn1–Mn2 pairs at 4.76 Å", "energy_meV_per_magnetic_atom": -216}, {"order": "spins opposed in 2/3 of the Mn2–Mn2 pairs at 2.70 Å, 2/3 of the Mn1–Mn2 pairs at 2.75 Å, 2/3 of the Mn2–Mn2 pairs at 4.66 Å and 2/3 of the Mn1–Mn2 pairs at 4.76 Å", "energy_meV_per_magnetic_atom": -210}, {"order": "parallel spins", "energy_meV_per_magnetic_atom": 0}]}, "structure": {"cell": {"a": 5.459, "c": 8.935}, "sites": [["Tm", "4f", "1/3", "2/3", 0.0622], ["Mn", "2a", 0, 0, 0], ["Mn", "6h", 0.832, 0.664, 0.25]], "relaxed_in": "r²SCAN", "starting_structure": "a calculated one from the Materials Project"}, "ground_state": {"method": "r²SCAN", "program": "our DFT code", "energy_above_hull_meV_per_atom": 10}, "notes_on_the_results": {"notes": ["By their coarse meshes of k-points, the list's energies can be several meV off.", "The crystal lies 10 meV per atom above another structure of this formula, one built by analogy with a form of TmFe₂, in space group Fd-3m.", "Spins are opposed in 2/3 of the Mn2–Mn2 pairs at 2.71 Å and in 2/3 of the Mn1–Mn2 pairs at 2.74 Å.", "This is the lowest state found from 27 collinear starts. The list's distances and energies, per Mn, are from rougher runs with fewer k-points, on the structure relaxed from parallel spins. With the two compared states relaxed and with the full k-points, this state lies 273 meV per Mn below parallel spins. The list leaves out further states, from −207 up.", "By our own fit to the orders' energies, the couplings compete. So a non-collinear order, which this search leaves out, is likely to be lower.", "In its magnetic order, a distortion strains the crystal by up to 0.5% and shifts atoms by up to 0.10 Å, which is averaged out in the structure that is given."]}}